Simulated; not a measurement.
{"formula": "K2O", "space_group": "Fm-3m", "property": "relaxed structure and ground state", "method": {"name": "r²SCAN+D4", "program": "dft", "in_general": "The crystal is relaxed with density functional theory in a plane-wave PAW code, using r²SCAN+D4, with spin. That is r²SCAN, a meta-GGA functional, with the D4 correction for dispersion forces. DFT starts from a learned potential's guess (PET-MAD or PET-OMat) where that lies near the starting structure, and from the starting structure too where the guess goes far. A few collinear magnetic orders are tried wherever a moment survives, and the relaxation keeps the starting symmetry unless such an order lowers it. All this is at 0 K, for perfectly ordered crystals, without zero-point energy, spin–orbit coupling or a Hubbard U. D4 adds an attraction between pairs of atoms, whose strength goes by their elements, their numbers of neighbours and their estimated charges, and a term for triples. For many elements the pairs' strength can change abruptly with the number of neighbours, which put steps of up to 40 meV per atom in the energies of their measured crystals as we scaled the cells. Such steps turned up with Be, Na, Mg, K, Ca, Cr, Mn, Fe, Co, Ni, Rb, Sr, Tc, Ru, Pd, In, Sn, Cs, Ba, Eu, Re, Os, Tl and Pb, though seldom with some of them. Smaller ones, of up to about 7 meV per atom, also turned up with some of the other elements, most often Mo and W."}, "notes": ["The dispersion term of r²SCAN+D4 can change abruptly with an atom's number of neighbours. As we scaled measured crystals' cells, this put steps of up to 12 meV per atom in the energies of some with K. We didn't check this crystal or its elements' references for such a step. One could make its cell and energy wrong."], "values": {"volume_Å3_per_atom": 21.29, "density_g_per_cm3": 2.45, "formation_energy_eV_per_atom": -1.186, "band_gap_eV": 2.28, "least_direct_gap_eV": 2.81, "magnetic_order": "none"}, "structure": {"cell": {"a": 6.345}, "sites": [["K", "8c", 0.25, 0.25, 0.25], ["O", "4a", 0, 0, 0]], "relaxed_in": "r²SCAN+D4", "starting_structure": "a measured one from the Crystallography Open Database", "before_relaxation": {"space_group": "Fm-3m", "cell": {"a": 6.436}, "sites": [["K", "8c", 0.25, 0.25, 0.25], ["O", "4a", 0, 0, 0]]}}, "measured": ["Measured at an unlisted temperature: a = 6.436 Å (Zintl et al., Zeitschrift für Elektrochemie und angewandte physikalische Chemie 40, 588, 1934; COD 1010878). Cells that old were often given in kX units, and so may be 0.2% too short. The relaxed volume is 4.2% smaller."], "notes_on_the_results": {"notes": ["Relaxed K₂O: space group Fm-3m, 3 atoms in the primitive cell, 21.29 Å³ per atom, 2.45 g/cm³", "Neighbours: K has 4 O at 2.75 Å [KO₄ tetrahedron]. O has 8 K at 2.75 Å [OK₈ cube]. The shortest K–K distance is 3.17 Å.", "Formation energy: −1.186 eV per atom, from bcc K (space group Im-3m) and O₂ molecules.", "Magnetism: no moments survive from a start with parallel spins.", "Band gap (r²SCAN+D4): 2.28 eV, indirect, from X to Γ. The least direct gap is 2.81 eV, at Γ."]}, "run_times": {"this_calculation": ["r²SCAN+D4 single point, 2 runs (3 atoms): 5 s (9×9×9 k-mesh) and 6 s (5×5×5 k-mesh, spin-polarised) on 4 vCPUs.", "r²SCAN+D4 relaxation (3 atoms, 5×5×5 k-mesh, 4 steps): 7 s on 4 vCPUs (AMD EPYC).", "r²SCAN+D4 single point with band energies, 3 runs (3 atoms, 5×5×5 k-mesh): from 4 s (bands at 48 k-points) to 4 s (bands at 15 k-points) on 4 vCPUs, summing to 12 s.", "Together these used 2.0 vCPU-minutes."]}}